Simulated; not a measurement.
{"formula": "CaMoO4", "space_group": "I4_1/a", "property": "the optical frequencies, with the atoms that move in each", "method": {"name": "lattice dynamics at Γ, starting from the crystal as relaxed in r²SCAN+D4", "program": "our DFT code", "run_in": "r²SCAN+D4", "as_run": ["Our DFT code calculated the vibrations at Γ from displacements in r²SCAN+D4, for the relaxed crystal."], "in_general": "The harmonic frequencies at the zone centre of the primitive cell are calculated in the ground state's own method and magnetic order, for a metal or an insulator. They leave out the longitudinal shift, anharmonicity and the rest of the zone, so they can't show that a crystal is stable. Against 15 or more crystals' measurements, r²SCAN's and HSE06's highest frequency was typically 2 or 3% off, more if soft. Our DFT code gives the force constants, or VASP the forces on displaced atoms, from which our own scripts take them. The scripts impose the crystal's symmetry and the acoustic sum rule, and find the modes."}, "notes": ["Our DFT code calculated the vibrations at Γ from displacements in r²SCAN+D4, for the relaxed crystal."], "values": {"lowest_optical_vibration_at_Γ_in_cm⁻¹": 114, "highest_vibration_at_Γ_without_the_longitudinal_shift_in_cm⁻¹": 898}, "structure": {"origin_choice": 2, "cell": {"a": 5.208, "c": 11.332}, "sites": [["Ca", "4a", 0, 0.25, 0.125], ["Mo", "4b", 0, 0.25, 0.625], ["O", "16f", 0.1519, 0.0072, 0.71]], "relaxed_in": "r²SCAN+D4", "starting_structure": "a measured one from the Crystallography Open Database"}, "notes_on_the_results": {"notes": ["Optical vibrations at Γ in cm⁻¹, each with the element that has the largest share of its kinetic energy: 114 (72% Mo), 150 (×2, 62% Mo), 152 (×2, 95% O), 196 (63% Ca), 197 (×2, 84% Ca), 211 (×2, 75% Ca), 216 (100% O), 223 (92% Ca), 249 (80% O), 268 (100% O), 280 (×2, 88% O), 319 (×2, 86% O), 325 (100% O), 333 (96% O), 401 (96% O), 409 (×2, 94% O), 434 (100% O), 435 (96% O), 780 (83% O), 800 (×2, 78% O), 801 (×2, 80% O), 852 (78% O), 895 (100% O), 898 (100% O). In a polar crystal these are the transverse frequencies.", "Each element's frequency in cm⁻¹, if one of its atoms moved in every primitive cell, all in step, with the other atoms held, as a root mean square over sites and directions: Ca 203, Mo 395 and O 513. The root mean square of all the frequencies at Γ, with the three acoustic ones as zero, is 456 cm⁻¹."]}, "run_times": {"this_calculation": ["Our DFT code, r²SCAN+D4 finite-difference Γ-point phonons with their ground state (12 atoms, 75 k-points): 54 s on 16 vCPUs (Intel Xeon)."]}}